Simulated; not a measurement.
{"material": "Ir(111) on MgSiN₂(010) (β-NaFeO₂ structure)", "family": "metal films on covalent crystals", "design": {"metal": "Ir(111)", "substrate": "MgSiN2(010)"}, "interface": "Ir(111) on MgSiN₂(010) (β-NaFeO₂ structure)", "metal_structure": "fcc", "model": "A clean film on a clean face, at 0 K. It is strained to a common cell with at least six of its atoms to a layer, and never to a smaller one or a multiple of that, even where the two lattices match, so it usually meets the face at many different sites. The work of adhesion is the work to part them, or twice the metal's surface energy if that is less. The contact angle follows from it by the Young–Dupré equation.", "method": "r²SCAN+rVV10 with PAW at 450 eV, in the DFT code. The learned potential PET-MAD searched for the face's reconstruction and the film's placing, and DFT relaxed the lowest that it found, with the ceramic's lower half held and the film's outer layers rigid. There is no dipole correction. Each material's crystal and surface energy, and an insulator's band edges, were calculated once beforehand, and aren't among this design's timed runs.", "check_against_measurements": {"summary": "This method failed its check. The work of adhesion was compared with published wetting, mostly read at second hand. Nearly all is of liquid drops, whose works were divided by 0.78, the median ratio of the liquids' measured tensions to the calculated surface energies. On 27 pairs, changes were 0.65 J/m² off, where 0.45 was allowed and predicting none gives 0.61, and the values were 0.7 J/m² too high on average, perhaps because the measured faces were oxidised. Changes of metal on one crystal were 0.44 off, against 0.70, and changes of crystal 0.92, against 0.36. The angle was not scored, and the height and the barrier are unchecked. Only six of the listed crystals were compared, and no film of Sb, Bi or a compound.", "properties": {}}, "known_limit": "The work to part is the strained film's, while the metal's surface energy is the unstrained one. The contact angle, the cap on the work of adhesion and any interface energy therefore mix the two, and may be biased where the strain changes the film's area by over 5%, as it does in this cell. The size of that bias wasn't calculated.", "work_of_adhesion_J_per_m2": 2.08, "work_to_part_J_per_m2": 2.08, "work_to_part_before_sides_relax_J_per_m2": 3.52, "work_to_part_by_PET_MAD_J_per_m2": 1.5, "given_back_as_sides_relax_J_per_m2": {"film": 0.53, "ceramic": 0.9}, "contact_angle_degrees": 106, "metal_surface_energy_J_per_m2": 2.91, "ceramic_surface_energy_mean_of_both_faces_J_per_m2": 2.35, "first_layer_above_highest_ceramic_atom_angstrom": 1.79, "first_layer_to_nearest_ceramic_atom": {"Ir–N": {"least_angstrom": 2.11, "mean_angstrom": 2.55, "film_atoms": 13, "film_atoms_near_the_least": 8, "near_means_within_angstrom": 0.35}, "Ir–Si": {"least_angstrom": 2.35, "mean_angstrom": 2.93, "film_atoms": 13, "film_atoms_near_the_least": 5, "near_means_within_angstrom": 0.35}, "Ir–Mg": {"least_angstrom": 2.5, "mean_angstrom": 3.01, "film_atoms": 13, "film_atoms_near_the_least": 6, "near_means_within_angstrom": 0.35}}, "in_the_top_angstrom_of_a_cell_of_the_bare_face": "2 N, 1 Mg and 1 Si", "area_angstrom2": 78.6, "film_principal_strains": [0.0149, -0.064], "angle_as_laid_between_film_shortest_in_plane_bond_and_face_shortest_repeat_degrees": 8.6, "k_mesh": [4, 3, 1], "electron_barrier_with_HSE06_edges_eV": 3.16, "ceramic_HSE06_gap_on_its_mesh_eV": 5.58, "barrier_range_over_the_middle_atoms_eV": 0.25, "barrier_definition": "The bulk's HSE06 conduction edge, lined up on the electrostatic potential at the slab's middle atoms, less the slab's r²SCAN+rVV10 Fermi level. The range is the span of those atoms' line-ups. That span is between single sites of a thin, relaxed slab, and isn't the mean's error. In 173 test designs the innermost atoms alone moved the mean by at most about 0.25 eV.", "bulk_HSE06_and_r2SCAN_edges_seconds_on_16_CPUs": 57, "crystals": ["MgSiN₂ is indexed in Pna21, with a = 5.263 Å, b = 6.444 Å, c = 4.979 Å, as DFT relaxed it. It started from the Materials Project's entry mp-3677, which PET-MAD relaxed first."], "structure_relaxed_by_PET_MAD": {"cell_angstrom": [[4.979, 5.263, 0.0], [-9.957, 5.263, 0.0], [0.0, 0.0, 31.403]], "elements": ["N", "N", "N", "Si", "Si", "Si", "Mg", "Mg", "Mg", "N", "N", "N", "N", "N", "N", "Mg", "Mg", "Mg", "Si", "Si", "Si", "N", "N", "N", "N", "N", "N", "Si", "Si", "Si", "Mg", "Mg", "Mg", "N", "N", "N", "N", "N", "N", "Mg", "Mg", "Mg", "Si", "Si", "Si", "N", "N", "N", "N", "N", "N", "Si", "Si", "Si", "Mg", "Mg", "Mg", "N", "N", "N", "N", "N", "N", "Mg", "Mg", "Mg", "Si", "Si", "Si", "N", "N", "N", "N", "N", "N", "Si", "Si", "Si", "Mg", "Mg", "Mg", "N", "N", "N", "N", "N", "N", "Mg", "Mg", "Mg", "Si", "Si", "Si", "N", "N", "N", "Ir", "Ir", "Ir", "Ir", "Ir", "Ir", "Ir", "Ir", "Ir", "Ir", "Ir", "Ir", "Ir", "Ir", "Ir", "Ir", "Ir", "Ir", "Ir", "Ir", "Ir", "Ir", "Ir", "Ir", "Ir", "Ir", "Ir", "Ir", "Ir", "Ir", "Ir", "Ir", "Ir", "Ir", "Ir", "Ir", "Ir", "Ir", "Ir", "Ir", "Ir", "Ir", "Ir", "Ir", "Ir", "Ir", "Ir", "Ir", "Ir", "Ir", "Ir", "Ir"], "positions_angstrom": [[-2.961, 8.417, 5.5], [2.018, 3.154, 5.5], [-2.961, 3.154, 5.5], [-7.386, 4.611, 5.992], [2.571, 4.611, 5.992], [-2.408, 4.611, 5.992], [-4.986, 3.083, 5.652], [-4.986, 8.346, 5.652], [-0.007, 3.083, 5.652], [-5.761, 4.98, 5.897], [4.196, 4.98, 5.897], [-0.783, 4.98, 5.897], [-3.268, 5.535, 7.119], [-8.246, 5.535, 7.119], [1.711, 5.535, 7.119], [-2.54, 7.409, 7.232], [-7.518, 7.409, 7.232], [-2.54, 2.146, 7.232], [-5.001, 5.637, 7.292], [-0.022, 0.374, 7.292], [-0.022, 5.637, 7.292], [-0.446, 7.321, 7.475], [-5.424, 7.321, 7.475], [-0.446, 2.058, 7.475], [-5.425, 4.689, 8.716], [-5.425, 9.952, 8.716], [-0.446, 4.689, 8.716], [-4.976, 8.259, 8.892], [0.003, 2.996, 8.892], [-4.976, 2.996, 8.892], [-7.534, 4.809, 8.953], [2.423, 4.809, 8.953], [-2.556, 4.809, 8.953], [-3.245, 8.138, 9.087], [1.733, 2.875, 9.087], [-3.245, 2.875, 9.087], [-0.759, 7.638, 10.322], [-5.738, 7.638, 10.322], [-0.759, 2.374, 10.322], [-0.06, 5.708, 10.502], [-5.038, 5.708, 10.502], [-0.06, 0.445, 10.502], [-2.489, 7.524, 10.52], [-7.467, 7.524, 10.52], [-2.489, 2.261, 10.52], [-2.935, 5.836, 10.713], [-7.914, 5.836, 10.713], [2.043, 5.836, 10.713], [-2.92, 8.47, 11.936], [2.044, 3.203, 11.934], [-2.938, 3.207, 11.935], [-7.472, 4.896, 12.144], [2.492, 4.892, 12.127], [-2.487, 4.896, 12.121], [-5.063, 3.076, 12.157], [-5.024, 8.344, 12.129], [-0.068, 3.069, 12.152], [-5.743, 5.022, 12.326], [4.22, 5.004, 12.329], [-0.76, 5.017, 12.301], [-3.236, 5.515, 13.553], [-8.231, 5.496, 13.594], [1.723, 5.523, 13.542], [-2.58, 7.474, 13.763], [-7.492, 7.433, 13.707], [-2.565, 2.169, 13.722], [-4.961, 5.643, 13.739], [-0.012, 0.35, 13.771], [-0.001, 5.641, 13.721], [-0.468, 7.319, 13.991], [-5.372, 7.342, 13.925], [-0.48, 2.032, 13.959], [-5.4, 4.701, 15.15], [-5.48, 9.947, 15.192], [-0.431, 4.662, 15.085], [-4.975, 8.273, 15.372], [-0.003, 3.007, 15.323], [-4.977, 3.029, 15.381], [-7.497, 4.872, 15.5], [2.339, 4.809, 15.4], [-2.499, 4.72, 15.312], [-3.255, 8.208, 15.613], [1.709, 2.854, 15.497], [-3.265, 2.838, 15.58], [-0.77, 7.748, 16.834], [-5.754, 7.444, 16.657], [-0.809, 2.449, 16.775], [-0.315, 5.681, 16.865], [-4.832, 5.658, 16.887], [-0.15, 0.443, 16.975], [-2.485, 7.482, 16.981], [-7.427, 7.587, 16.918], [-2.545, 2.223, 17.038], [-2.65, 5.76, 17.037], [-8.054, 5.978, 17.29], [1.869, 5.777, 17.205], [-0.343, 3.478, 18.651], [3.608, 6.432, 19.389], [2.496, 4.058, 18.558], [-1.874, 5.534, 19.117], [-2.961, 3.157, 19.175], [0.936, 5.934, 19.221], [-4.486, 5.218, 19.375], [-0.591, 8.063, 18.986], [-5.936, 7.345, 19.234], [-7.155, 4.85, 18.828], [-3.263, 7.706, 19.234], [-8.634, 6.894, 19.268], [-4.828, 9.681, 19.336], [1.007, 4.544, 21.482], [-0.094, 2.142, 21.461], [3.69, 4.94, 21.515], [-0.529, 6.544, 21.317], [-1.655, 4.137, 21.421], [2.16, 6.982, 21.52], [-3.176, 6.175, 21.491], [-4.37, 3.71, 21.501], [-4.725, 8.189, 21.538], [-5.887, 5.759, 21.473], [-2.019, 8.605, 21.432], [-7.412, 7.803, 21.446], [-8.546, 5.349, 21.5], [2.268, 5.467, 23.689], [1.12, 3.038, 23.689], [-0.029, 0.608, 23.689], [0.737, 7.491, 23.689], [-0.412, 5.062, 23.689], [-1.561, 2.633, 23.689], [-1.944, 7.086, 23.689], [-3.093, 4.657, 23.689], [-3.476, 9.11, 23.689], [-4.625, 6.681, 23.689], [-5.774, 4.252, 23.689], [-6.157, 8.706, 23.689], [-7.306, 6.276, 23.689], [-0.285, 3.577, 25.903], [3.545, 6.411, 25.903], [2.396, 3.982, 25.903], [-1.817, 5.602, 25.903], [-2.966, 3.172, 25.903], [0.864, 6.006, 25.903], [-4.497, 5.197, 25.903], [-0.668, 8.031, 25.903], [-6.029, 7.221, 25.903], [-7.178, 4.792, 25.903], [-3.348, 7.626, 25.903], [-8.71, 6.816, 25.903], [-4.88, 9.65, 25.903]]}, "structure_relaxed_by_DFT": {"cell_angstrom": [[4.979, 5.263, 0.0], [-9.957, 5.263, 0.0], [0.0, 0.0, 31.403]], "elements": ["N", "N", "N", "Si", "Si", "Si", "Mg", "Mg", "Mg", "N", "N", "N", "N", "N", "N", "Mg", "Mg", "Mg", "Si", "Si", "Si", "N", "N", "N", "N", "N", "N", "Si", "Si", "Si", "Mg", "Mg", "Mg", "N", "N", "N", "N", "N", "N", "Mg", "Mg", "Mg", "Si", "Si", "Si", "N", "N", "N", "N", "N", "N", "Si", "Si", "Si", "Mg", "Mg", "Mg", "N", "N", "N", "N", "N", "N", "Mg", "Mg", "Mg", "Si", "Si", "Si", "N", "N", "N", "N", "N", "N", "Si", "Si", "Si", "Mg", "Mg", "Mg", "N", "N", "N", "N", "N", "N", "Mg", "Mg", "Mg", "Si", "Si", "Si", "N", "N", "N", "Ir", "Ir", "Ir", "Ir", "Ir", "Ir", "Ir", "Ir", "Ir", "Ir", "Ir", "Ir", "Ir", "Ir", "Ir", "Ir", "Ir", "Ir", "Ir", "Ir", "Ir", "Ir", "Ir", "Ir", "Ir", "Ir", "Ir", "Ir", "Ir", "Ir", "Ir", "Ir", "Ir", "Ir", "Ir", "Ir", "Ir", "Ir", "Ir", "Ir", "Ir", "Ir", "Ir", "Ir", "Ir", "Ir", "Ir", "Ir", "Ir", "Ir", "Ir", "Ir"], "positions_angstrom": [[-2.961, 8.417, 5.5], [2.018, 3.154, 5.5], [-2.961, 3.154, 5.5], [-7.386, 4.611, 5.992], [2.571, 4.611, 5.992], [-2.408, 4.611, 5.992], [-4.986, 3.083, 5.652], [-4.986, 8.346, 5.652], [-0.007, 3.083, 5.652], [-5.761, 4.98, 5.897], [4.196, 4.98, 5.897], [-0.783, 4.98, 5.897], [-3.268, 5.535, 7.119], [-8.246, 5.535, 7.119], [1.711, 5.535, 7.119], [-2.54, 7.409, 7.232], [-7.518, 7.409, 7.232], [-2.54, 2.146, 7.232], [-5.001, 5.637, 7.292], [-0.022, 0.374, 7.292], [-0.022, 5.637, 7.292], [-0.446, 7.321, 7.475], [-5.424, 7.321, 7.475], [-0.446, 2.058, 7.475], [-5.425, 4.689, 8.716], [-5.425, 9.952, 8.716], [-0.446, 4.689, 8.716], [-4.976, 8.259, 8.892], [0.003, 2.996, 8.892], [-4.976, 2.996, 8.892], [-7.534, 4.809, 8.953], [2.423, 4.809, 8.953], [-2.556, 4.809, 8.953], [-3.245, 8.138, 9.087], [1.733, 2.875, 9.087], [-3.245, 2.875, 9.087], [-0.759, 7.638, 10.322], [-5.738, 7.638, 10.322], [-0.759, 2.374, 10.322], [-0.06, 5.708, 10.502], [-5.038, 5.708, 10.502], [-0.06, 0.445, 10.502], [-2.489, 7.524, 10.52], [-7.467, 7.524, 10.52], [-2.489, 2.261, 10.52], [-2.935, 5.836, 10.713], [-7.914, 5.836, 10.713], [2.043, 5.836, 10.713], [-2.922, 8.468, 11.938], [2.045, 3.201, 11.936], [-2.936, 3.206, 11.938], [-7.471, 4.895, 12.14], [2.498, 4.89, 12.123], [-2.482, 4.897, 12.115], [-5.057, 3.08, 12.148], [-5.022, 8.342, 12.125], [-0.06, 3.068, 12.142], [-5.74, 5.023, 12.319], [4.228, 5.0, 12.323], [-0.753, 5.013, 12.296], [-3.231, 5.526, 13.54], [-8.227, 5.496, 13.591], [1.738, 5.526, 13.539], [-2.569, 7.475, 13.761], [-7.488, 7.431, 13.708], [-2.55, 2.164, 13.718], [-4.957, 5.647, 13.727], [-0.008, 0.346, 13.764], [0.014, 5.642, 13.708], [-0.462, 7.318, 13.978], [-5.379, 7.342, 13.93], [-0.466, 2.03, 13.949], [-5.397, 4.703, 15.126], [-5.491, 9.946, 15.18], [-0.407, 4.658, 15.065], [-4.974, 8.276, 15.372], [0.016, 3.004, 15.313], [-4.968, 3.033, 15.366], [-7.478, 4.872, 15.482], [2.335, 4.81, 15.409], [-2.47, 4.713, 15.268], [-3.254, 8.225, 15.587], [1.726, 2.851, 15.495], [-3.254, 2.85, 15.552], [-0.765, 7.777, 16.82], [-5.745, 7.432, 16.673], [-0.799, 2.459, 16.758], [-0.328, 5.688, 16.836], [-4.774, 5.649, 16.842], [-0.128, 0.436, 16.941], [-2.478, 7.496, 16.953], [-7.43, 7.58, 16.925], [-2.542, 2.246, 17.016], [-2.592, 5.774, 16.955], [-8.025, 5.947, 17.267], [1.864, 5.811, 17.194], [-0.361, 3.497, 18.624], [3.572, 6.434, 19.308], [2.441, 4.02, 18.608], [-1.894, 5.556, 19.064], [-2.974, 3.168, 19.135], [0.906, 5.946, 19.16], [-4.503, 5.205, 19.288], [-0.62, 8.075, 18.998], [-5.922, 7.334, 19.102], [-7.187, 4.857, 18.871], [-3.303, 7.714, 19.16], [-8.682, 6.884, 19.206], [-4.87, 9.678, 19.252], [0.968, 4.553, 21.397], [-0.143, 2.13, 21.384], [3.657, 4.94, 21.419], [-0.554, 6.555, 21.259], [-1.687, 4.136, 21.336], [2.13, 6.981, 21.436], [-3.216, 6.176, 21.391], [-4.402, 3.717, 21.404], [-4.764, 8.191, 21.441], [-5.919, 5.771, 21.367], [-2.062, 8.61, 21.342], [-7.446, 7.823, 21.348], [-8.576, 5.366, 21.4], [2.229, 5.463, 23.607], [1.08, 3.034, 23.607], [-0.068, 0.605, 23.607], [0.698, 7.488, 23.607], [-0.451, 5.059, 23.607], [-1.6, 2.629, 23.607], [-1.983, 7.083, 23.607], [-3.132, 4.654, 23.607], [-3.515, 9.107, 23.607], [-4.664, 6.678, 23.607], [-5.813, 4.249, 23.607], [-6.196, 8.702, 23.607], [-7.345, 6.273, 23.607], [-0.324, 3.574, 25.821], [3.506, 6.408, 25.821], [2.357, 3.979, 25.821], [-1.856, 5.598, 25.821], [-3.005, 3.169, 25.821], [0.825, 6.003, 25.821], [-4.536, 5.194, 25.821], [-0.707, 8.028, 25.821], [-6.068, 7.218, 25.821], [-7.217, 4.789, 25.821], [-3.388, 7.623, 25.821], [-8.749, 6.813, 25.821], [-4.92, 9.647, 25.821]]}, "run_times": ["search of a film's placings with PET-MAD (148 atoms): 197 s on 16 vCPUs (AMD EPYC).", "r²SCAN+rVV10 relaxation of a slab, 5 runs (52 to 148 atoms): 37 to 1,359 s each on 16 vCPUs (Intel Xeon).", "r²SCAN+rVV10 levels of a slab (148 atoms): 237 s on 16 vCPUs (Intel Xeon)."]}